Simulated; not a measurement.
{"formula": "CsRbNaF3", "space_group": "P2_1/m", "property": "electric field gradients and quadrupole couplings", "method": {"name": "r²SCAN", "program": "dft", "known_error": "In our tests on 74 crystals, 83 quadrupole couplings of various elements lay typically 10% from the measured ones, and within 25% four times in five, though small ones can be far off."}, "notes": ["The gradients are for atoms at rest. Vzz is the tensor's principal value of largest size. A coupling is the size of eQVzz/h, for the isotope's tabulated quadrupole moment Q (Stone, IAEA, INDC(NDS)-0833, 2021). A site's number counts its element's sites in the structure's order.", "The remaining notes are on the crystal's structure and ground state.", "The gap of a halide in r²SCAN is typically 25 to 35% too narrow, by our tests."], "structure": {"cell": {"a": 6.604, "b": 3.992, "c": 9.428, "beta": 102.44}, "sites": [["Cs", "2e", 0.1538, 0.25, 0.1755], ["Rb", "2e", 0.7372, 0.25, 0.4424], ["Na", "2e", 0.3787, 0.25, 0.8645], ["F", "2e", 0.0715, 0.25, 0.6872], ["F", "2e", 0.5424, 0.25, 0.6777], ["F", "2e", 0.6876, 0.25, 0.0394]], "relaxed_in": "r²SCAN", "starting_structure": "a calculated one from the Alexandria database"}, "values": {"sites": {"Cs": {"Vzz_1e21_V_per_m2": 10.1, "asymmetry": 0.16, "isotope": "133Cs", "quadrupole_coupling_size_MHz": 0.835, "highest_NQR_line_MHz": 0.178}, "Rb": {"Vzz_1e21_V_per_m2": -1.46, "asymmetry": 0.55, "isotope": "87Rb", "quadrupole_coupling_size_MHz": 4.71, "highest_NQR_line_MHz": 2.47}, "Na": {"Vzz_1e21_V_per_m2": -0.45, "asymmetry": 0.69, "Vzz_axis": "at 72° to its shortest bond (to F)", "isotope": "23Na", "quadrupole_coupling_size_MHz": 1.14, "highest_NQR_line_MHz": 0.615}, "F1": {"Vzz_1e21_V_per_m2": 0.93, "asymmetry": 0.36}, "F2": {"Vzz_1e21_V_per_m2": -0.74, "asymmetry": 0.37}, "F3": {"Vzz_1e21_V_per_m2": -0.69, "asymmetry": 0.12}}}, "ground_state": {"method": "r²SCAN", "program": "dft", "energy_above_hull_meV_per_atom": 32, "magnetic_order": "none"}, "run_times": {"this_property": ["r²SCAN single point with electric field gradients (12 atoms, 150 k-points): 26 s on 4 vCPUs (Intel Xeon)."]}}